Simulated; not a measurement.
{"material": "amorphous Al₀.₉La₀.₁O₁.₅ on 4H-SiC", "family": "amorphous insulators on GaN and silicon carbide", "design": {"channel": "4H-SiC", "host": "Al", "guest": "La", "share": 0.1, "nitrogen": 0}, "what": "one periodic stack of amorphous Al₀.₉La₀.₁O₁.₅ and 4H-SiC(0001), with two interfaces", "formula": "Al40La4C120H24O78Si120", "method": "Quenched from the melt with the learned potential PET-MAD, and partly relaxed in r²SCAN with the channel's inner planes held. The barriers use this stack's line-up, HSE06 edges for the channel, and dielectric-dependent PBE0 edges for the vibrating glass. The channel is two mirrored halves, whose backs are capped with hydrogen and face each other across a gap.", "check_against_measurements": {"summary": "Barriers for holes were compared with 18 photoemission values from three groups, mostly of simple oxides on GaN. A change of insulator within one group's values was 0.63 eV off, against 1.03 eV for predicting no change, but among the metal oxides alone it was hardly better than predicting no change. Barriers for electrons failed the same check (1.6 eV off, no better than no change), and oxynitrides, the interface's own dipole and the other properties are unchecked.", "properties": {"barrier for holes": {"bar": "missed, with an error in a change of 0.63 eV, where 0.5 was allowed and predicting no change gives 1.03", "least_change_taken_as_resolved": "0.65 eV"}}, "failed": {"barrier for electrons": "an error in a change of 1.63 eV, against a bar of 0.50 and 1.60 for predicting no change"}}, "known_limit": "Against 12 measured cases on GaN and SiC, ten of this method's conduction edges were within about 0.8 eV, as often high as low. MgO's was about 3 eV too low, and that of an oxide of Al and Ti 1.5 eV too high. So a change in the barrier for electrons between insulators was no better than predicting none.", "caveats": ["By our own rule, a cell is partly crystallised if its cations' strongest Bragg peak is over half a perfect crystal's. Glassy ones have 0.15 to 0.4 of it, and some lie between.", "The hybrid's gaps of these glasses can miss those of real films by about 2 eV either way. Silica's is 9.9 eV against a measured 8.9 (Afanas'ev and Stesmans, 2000), and MgO's barriers on GaN are 2.3 eV for holes and 0.1 for electrons, against a measured 1.2 and 2.8 (Supardan and colleagues, 2019)."], "against_photoemission": "This very pair wasn't compared. In the check's Al₂O₃ on 4H-SiC, the insulator's conduction edge over the channel's valence edge is 0.82 eV below one group's measured value, and the barrier for holes is 0.71 eV above one group's measured value. This design may miss by another amount.", "quench_ps": 13.8, "partly_crystallised": false, "strongest_bragg_peak_of_the_cations": 0.228, "barriers_ev": {"electrons": 0.705, "holes": 3.225}, "r2scan_gap_at_one_k_point_ev": 2.984, "largest_force_left_ev_angstrom": 0.107, "structure_from_learned_potential": {"lattice_angstrom": [[9.228, 5.328, 0.0], [-9.228, 5.328, 0.0], [0.0, 0.0, 44.848]], "sites_fractional": [["Si", 0.0038, 0.5017, 0.6122], ["Si", 0.1699, 0.8286, 0.6106], ["Si", 0.0003, 0.0022, 0.6114], ["Si", 0.1724, 0.334, 0.612], ["Si", 0.3329, 0.6624, 0.6109], ["Si", 0.3345, 0.1638, 0.6107], ["Si", 0.5086, 0.4959, 0.61], ["Si", 0.6671, 0.8296, 0.6114], ["Si", 0.5017, 0.9966, 0.6117], ["Si", 0.6722, 0.3351, 0.6109], ["Si", 0.8361, 0.6695, 0.6108], ["Si", 0.8388, 0.1703, 0.612], ["C", 0.1672, 0.6638, 0.5964], ["C", 0.3351, 0.9971, 0.5968], ["C", 0.1685, 0.1668, 0.5973], ["C", 0.3392, 0.4978, 0.5978], ["C", 0.501, 0.8309, 0.5976], ["C", 0.5031, 0.3282, 0.5964], ["C", 0.67, 0.6661, 0.5961], ["C", 0.8335, 0.0012, 0.5975], ["C", 0.6703, 0.1663, 0.5985], ["C", 0.8379, 0.5026, 0.5972], ["C", 0.0039, 0.8355, 0.5983], ["C", 0.0048, 0.3353, 0.5978], ["Si", 0.1664, 0.666, 0.5547], ["Si", 0.3336, 0.9993, 0.5549], ["Si", 0.1667, 0.1668, 0.5551], ["Si", 0.3342, 0.4994, 0.5552], ["Si", 0.5, 0.8329, 0.5553], ["Si", 0.5005, 0.3323, 0.5546], ["Si", 0.6671, 0.6666, 0.5546], ["Si", 0.8332, 0.0006, 0.5552], ["Si", 0.6673, 0.1664, 0.5554], ["Si", 0.8342, 0.5007, 0.555], ["Si", 0.0007, 0.8339, 0.5553], ["Si", 0.0009, 0.3337, 0.5553], ["C", 0.1667, 0.5, 0.541], ["C", 0.3333, 0.8333, 0.541], ["C", 0.1667, 1.0, 0.541], ["C", 0.3333, 0.3333, 0.541], ["C", 0.5, 0.6667, 0.541], ["C", 0.5, 0.1667, 0.541], ["C", 0.6667, 0.5, 0.541], ["C", 0.8333, 0.8333, 0.541], ["C", 0.6667, 1.0, 0.541], ["C", 0.8333, 0.3333, 0.541], ["C", 0.0, 0.6667, 0.541], ["C", 0.0, 0.1667, 0.541], ["Si", 0.1667, 0.5, 0.4988], ["Si", 0.3333, 0.8333, 0.4988], ["Si", 0.1667, 1.0, 0.4988], ["Si", 0.3333, 0.3333, 0.4988], ["Si", 0.5, 0.6667, 0.4988], ["Si", 0.5, 0.1667, 0.4988], ["Si", 0.6667, 0.5, 0.4988], ["Si", 0.8333, 0.8333, 0.4988], ["Si", 0.6667, 1.0, 0.4988], ["Si", 0.8333, 0.3333, 0.4988], ["Si", 0.0, 0.6667, 0.4988], ["Si", 0.0, 0.1667, 0.4988], ["C", 0.1667, 0.6667, 0.4847], ["C", 0.3333, 0.0, 0.4847], ["C", 0.1667, 0.1667, 0.4847], ["C", 0.3333, 0.5, 0.4847], ["C", 0.5, 0.8333, 0.4847], ["C", 0.5, 0.3333, 0.4847], ["C", 0.6667, 0.6667, 0.4847], ["C", 0.8333, 0.0, 0.4847], ["C", 0.6667, 0.1667, 0.4847], ["C", 0.8333, 0.5, 0.4847], ["C", 0.0, 0.8333, 0.4847], ["C", 0.0, 0.3333, 0.4847], ["Si", 0.1667, 0.6667, 0.4426], ["Si", 0.3333, 0.0, 0.4426], ["Si", 0.1667, 0.1667, 0.4426], ["Si", 0.3333, 0.5, 0.4426], ["Si", 0.5, 0.8333, 0.4426], ["Si", 0.5, 0.3333, 0.4426], ["Si", 0.6667, 0.6667, 0.4426], ["Si", 0.8333, 0.0, 0.4426], ["Si", 0.6667, 0.1667, 0.4426], ["Si", 0.8333, 0.5, 0.4426], ["Si", 0.0, 0.8333, 0.4426], ["Si", 0.0, 0.3333, 0.4426], ["C", 1.0, 0.5, 0.4287], ["C", 0.1667, 0.8333, 0.4287], ["C", 0.0, 0.0, 0.4287], ["C", 0.1667, 0.3333, 0.4287], ["C", 0.3333, 0.6667, 0.4287], ["C", 0.3333, 0.1667, 0.4287], ["C", 0.5, 0.5, 0.4287], ["C", 0.6667, 0.8333, 0.4287], ["C", 0.5, 1.0, 0.4287], ["C", 0.6667, 0.3333, 0.4287], ["C", 0.8333, 0.6667, 0.4287], ["C", 0.8333, 0.1667, 0.4287], ["Si", 1.0, 0.5, 0.3865], ["Si", 0.1667, 0.8333, 0.3865], ["Si", 0.0, 0.0, 0.3865], ["Si", 0.1667, 0.3333, 0.3865], ["Si", 0.3333, 0.6667, 0.3865], ["Si", 0.3333, 0.1667, 0.3865], ["Si", 0.5, 0.5, 0.3865], ["Si", 0.6667, 0.8333, 0.3865], ["Si", 0.5, 1.0, 0.3865], ["Si", 0.6667, 0.3333, 0.3865], ["Si", 0.8333, 0.6667, 0.3865], ["Si", 0.8333, 0.1667, 0.3865], ["C", 0.1667, 0.6667, 0.3724], ["C", 0.3333, 0.0, 0.3724], ["C", 0.1667, 0.1667, 0.3724], ["C", 0.3333, 0.5, 0.3724], ["C", 0.5, 0.8333, 0.3724], ["C", 0.5, 0.3333, 0.3724], ["C", 0.6667, 0.6667, 0.3724], ["C", 0.8333, 0.0, 0.3724], ["C", 0.6667, 0.1667, 0.3724], ["C", 0.8333, 0.5, 0.3724], ["C", 0.0, 0.8333, 0.3724], ["C", 0.0, 0.3333, 0.3724], ["H", 0.1667, 0.6667, 0.3486], ["H", 0.3333, 0.0, 0.3486], ["H", 0.1667, 0.1667, 0.3486], ["H", 0.3333, 0.5, 0.3486], ["H", 0.5, 0.8333, 0.3486], ["H", 0.5, 0.3333, 0.3486], ["H", 0.6667, 0.6667, 0.3486], ["H", 0.8333, 0.0, 0.3486], ["H", 0.6667, 0.1667, 0.3486], ["H", 0.8333, 0.5, 0.3486], ["H", 0.0, 0.8333, 0.3486], ["H", 0.0, 0.3333, 0.3486], ["Si", 0.9977, 0.5121, 0.9977], ["Si", 0.1635, 0.8362, 0.0011], ["Si", 0.0028, 0.0088, 0.0016], ["Si", 0.1711, 0.3442, 0.9985], ["Si", 0.3334, 0.6806, 0.9978], ["Si", 0.3324, 0.1726, 0.0021], ["Si", 0.5054, 0.5083, 0.0], ["Si", 0.6687, 0.8415, 0.0004], ["Si", 0.5006, 0.0047, 0.0011], ["Si", 0.6638, 0.3374, 0.9998], ["Si", 0.8332, 0.6756, 0.0012], ["Si", 0.8312, 0.1738, 0.9977], ["C", 0.1653, 0.6714, 0.0141], ["C", 0.3322, 0.0033, 0.014], ["C", 0.1671, 0.1755, 0.0148], ["C", 0.3369, 0.5108, 0.0121], ["C", 0.5012, 0.8393, 0.014], ["C", 0.4997, 0.339, 0.0146], ["C", 0.6672, 0.6732, 0.0145], ["C", 0.8355, 0.0096, 0.0137], ["C", 0.6669, 0.1716, 0.014], ["C", 0.8303, 0.5053, 0.0136], ["C", 0.0006, 0.84, 0.015], ["C", 0.0002, 0.3413, 0.0109], ["Si", 0.1663, 0.667, 0.0559], ["Si", 0.3331, 0.0001, 0.0564], ["Si", 0.1665, 0.1685, 0.0565], ["Si", 0.3339, 0.5022, 0.0553], ["Si", 0.4999, 0.8339, 0.056], ["Si", 0.5002, 0.3345, 0.0564], ["Si", 0.6664, 0.6673, 0.0564], ["Si", 0.8336, 0.0023, 0.056], ["Si", 0.6671, 0.1673, 0.0561], ["Si", 0.8329, 0.5008, 0.0558], ["Si", 0.0002, 0.8341, 0.0567], ["Si", 1.0, 0.3347, 0.0549], ["C", 0.1667, 0.5, 0.0701], ["C", 0.3333, 0.8333, 0.0701], ["C", 0.1667, 1.0, 0.0701], ["C", 0.3333, 0.3333, 0.0701], ["C", 0.5, 0.6667, 0.0701], ["C", 0.5, 0.1667, 0.0701], ["C", 0.6667, 0.5, 0.0701], ["C", 0.8333, 0.8333, 0.0701], ["C", 0.6667, 1.0, 0.0701], ["C", 0.8333, 0.3333, 0.0701], ["C", 0.0, 0.6667, 0.0701], ["C", 0.0, 0.1667, 0.0701], ["Si", 0.1667, 0.5, 0.1123], ["Si", 0.3333, 0.8333, 0.1123], ["Si", 0.1667, 1.0, 0.1123], ["Si", 0.3333, 0.3333, 0.1123], ["Si", 0.5, 0.6667, 0.1123], ["Si", 0.5, 0.1667, 0.1123], ["Si", 0.6667, 0.5, 0.1123], ["Si", 0.8333, 0.8333, 0.1123], ["Si", 0.6667, 1.0, 0.1123], ["Si", 0.8333, 0.3333, 0.1123], ["Si", 0.0, 0.6667, 0.1123], ["Si", 0.0, 0.1667, 0.1123], ["C", 0.1667, 0.6667, 0.1263], ["C", 0.3333, 0.0, 0.1263], ["C", 0.1667, 0.1667, 0.1263], ["C", 0.3333, 0.5, 0.1263], ["C", 0.5, 0.8333, 0.1263], ["C", 0.5, 0.3333, 0.1263], ["C", 0.6667, 0.6667, 0.1263], ["C", 0.8333, 0.0, 0.1263], ["C", 0.6667, 0.1667, 0.1263], ["C", 0.8333, 0.5, 0.1263], ["C", 0.0, 0.8333, 0.1263], ["C", 0.0, 0.3333, 0.1263], ["Si", 0.1667, 0.6667, 0.1684], ["Si", 0.3333, 0.0, 0.1684], ["Si", 0.1667, 0.1667, 0.1684], ["Si", 0.3333, 0.5, 0.1684], ["Si", 0.5, 0.8333, 0.1684], ["Si", 0.5, 0.3333, 0.1684], ["Si", 0.6667, 0.6667, 0.1684], ["Si", 0.8333, 0.0, 0.1684], ["Si", 0.6667, 0.1667, 0.1684], ["Si", 0.8333, 0.5, 0.1684], ["Si", 0.0, 0.8333, 0.1684], ["Si", 0.0, 0.3333, 0.1684], ["C", 1.0, 0.5, 0.1823], ["C", 0.1667, 0.8333, 0.1823], ["C", 0.0, 0.0, 0.1823], ["C", 0.1667, 0.3333, 0.1823], ["C", 0.3333, 0.6667, 0.1823], ["C", 0.3333, 0.1667, 0.1823], ["C", 0.5, 0.5, 0.1823], ["C", 0.6667, 0.8333, 0.1823], ["C", 0.5, 1.0, 0.1823], ["C", 0.6667, 0.3333, 0.1823], ["C", 0.8333, 0.6667, 0.1823], ["C", 0.8333, 0.1667, 0.1823], ["Si", 1.0, 0.5, 0.2246], ["Si", 0.1667, 0.8333, 0.2246], ["Si", 0.0, 0.0, 0.2246], ["Si", 0.1667, 0.3333, 0.2246], ["Si", 0.3333, 0.6667, 0.2246], ["Si", 0.3333, 0.1667, 0.2246], ["Si", 0.5, 0.5, 0.2246], ["Si", 0.6667, 0.8333, 0.2246], ["Si", 0.5, 1.0, 0.2246], ["Si", 0.6667, 0.3333, 0.2246], ["Si", 0.8333, 0.6667, 0.2246], ["Si", 0.8333, 0.1667, 0.2246], ["C", 0.1667, 0.6667, 0.2386], ["C", 0.3333, 0.0, 0.2386], ["C", 0.1667, 0.1667, 0.2386], ["C", 0.3333, 0.5, 0.2386], ["C", 0.5, 0.8333, 0.2386], ["C", 0.5, 0.3333, 0.2386], ["C", 0.6667, 0.6667, 0.2386], ["C", 0.8333, 0.0, 0.2386], ["C", 0.6667, 0.1667, 0.2386], ["C", 0.8333, 0.5, 0.2386], ["C", 0.0, 0.8333, 0.2386], ["C", 0.0, 0.3333, 0.2386], ["H", 0.1667, 0.6667, 0.2625], ["H", 0.3333, 0.0, 0.2625], ["H", 0.1667, 0.1667, 0.2625], ["H", 0.3333, 0.5, 0.2625], ["H", 0.5, 0.8333, 0.2625], ["H", 0.5, 0.3333, 0.2625], ["H", 0.6667, 0.6667, 0.2625], ["H", 0.8333, 0.0, 0.2625], ["H", 0.6667, 0.1667, 0.2625], ["H", 0.8333, 0.5, 0.2625], ["H", 0.0, 0.8333, 0.2625], ["H", 0.0, 0.3333, 0.2625], ["Al", 0.7536, 0.4979, 0.7741], ["O", 0.0763, 0.52, 0.7536], ["O", 0.3289, 0.1478, 0.6469], ["Al", 0.2581, 0.6027, 0.7365], ["Al", 0.342, 0.3353, 0.9463], ["Al", 0.9096, 0.5208, 0.8926], ["La", 0.9977, 0.2406, 0.9148], ["O", 0.7659, 0.9212, 0.6984], ["O", 0.3985, 0.3472, 0.8253], ["O", 0.5261, 0.1358, 0.7467], ["Al", 0.525, 0.5008, 0.804], ["O", 0.7789, 0.1092, 0.8577], ["O", 0.7112, 0.5691, 0.8127], ["O", 0.3035, 0.0041, 0.9237], ["La", 0.3987, 0.4832, 0.6873], ["O", 0.1581, 0.8389, 0.9635], ["O", 0.2959, 0.748, 0.808], ["Al", 0.6953, 0.5128, 0.668], ["O", 0.3013, 0.6599, 0.6993], ["O", 0.4983, 0.0481, 0.856], ["Al", 0.6911, 0.1763, 0.7625], ["Al", 0.9904, 0.3898, 0.7862], ["O", 0.654, 0.6255, 0.6914], ["Al", 0.2031, 0.2972, 0.8297], ["O", 0.4199, 0.7453, 0.7515], ["O", 0.7769, 0.4563, 0.697], ["Al", 0.9782, 0.6782, 0.9406], ["Al", 0.2347, 0.7256, 0.8832], ["O", 0.3823, 0.8498, 0.9042], ["O", 0.6858, 0.848, 0.9648], ["Al", 0.7245, 0.0562, 0.8222], ["O", 0.7931, 0.2044, 0.7961], ["O", 0.875, 0.0007, 0.9129], ["Al", 0.7899, 0.4813, 0.8315], ["O", 0.2485, 0.4295, 0.7314], ["Al", 0.6993, 0.2028, 0.873], ["O", 0.9178, 0.6036, 0.8569], ["O", 0.5565, 0.4225, 0.7718], ["O", 0.3102, 0.9621, 0.6985], ["O", 0.8692, 0.3446, 0.889], ["O", 0.8858, 0.6438, 0.7526], ["Al", 0.4562, 0.7752, 0.7885], ["Al", 0.8232, 0.3264, 0.6742], ["O", 0.6556, 0.3198, 0.8477], ["O", 0.3192, 0.1758, 0.9658], ["O", 0.3087, 0.6432, 0.6464], ["O", 0.6714, 0.1833, 0.6952], ["Al", 0.2753, 0.5916, 0.8263], ["O", 0.9854, 0.0121, 0.6478], ["O", 0.7669, 0.3639, 0.749], ["O", 0.9526, 0.885, 0.8575], ["O", 0.8214, 0.9743, 0.807], ["O", 0.841, 0.6997, 0.9645], ["Al", 0.0104, 0.1721, 0.6646], ["Al", 0.9348, 0.5216, 0.7247], ["O", 0.1434, 0.4184, 0.8122], ["Al", 0.6366, 0.5475, 0.9272], ["O", 0.3703, 0.1682, 0.8732], ["O", 0.7997, 0.5408, 0.9185], ["O", 0.4676, 0.3127, 0.7127], ["Al", 0.6194, 0.2905, 0.7166], ["Al", 0.1283, 0.8538, 0.7099], ["La", 0.5528, 0.9342, 0.7051], ["O", 0.5503, 0.9404, 0.8077], ["O", 0.0696, 0.6702, 0.7024], ["Al", 0.1719, 0.6489, 0.6705], ["O", 0.4487, 0.6189, 0.8071], ["Al", 0.4588, 0.2093, 0.8383], ["O", 0.7168, 0.0354, 0.7495], ["Al", 0.8658, 0.0631, 0.7711], ["Al", 0.1606, 0.0183, 0.9396], ["O", 0.512, 0.4949, 0.9627], ["Al", 0.8326, 0.8644, 0.9447], ["Al", 0.0593, 0.3186, 0.7267], ["O", 0.9912, 0.5402, 0.9624], ["O", 0.718, 0.7289, 0.9131], ["Al", 0.3374, 0.8661, 0.9427], ["O", 0.698, 0.3566, 0.6475], ["O", 0.4882, 0.993, 0.6483], ["O", 0.4561, 0.4105, 0.9121], ["O", 0.1552, 0.9128, 0.7478], ["O", 0.4997, 0.01, 0.9635], ["O", 0.9953, 0.2464, 0.7626], ["O", 0.5291, 0.4789, 0.6455], ["Al", 0.9292, 0.9795, 0.7159], ["O", 0.6687, 0.8193, 0.647], ["O", 0.1923, 0.3511, 0.9618], ["Al", 0.8771, 0.8588, 0.8934], ["O", 0.0073, 0.5069, 0.6494], ["O", 0.0064, 0.0046, 0.9646], ["O", 0.1999, 0.1902, 0.9201], ["O", 0.1872, 0.8229, 0.6479], ["O", 0.9762, 0.8665, 0.6975], ["O", 0.8111, 0.1776, 0.9603], ["Al", 0.9905, 0.8233, 0.7661], ["Al", 0.4167, 0.0373, 0.8925], ["O", 0.005, 0.8329, 0.8062], ["O", 0.3328, 0.7173, 0.9627], ["O", 0.3841, 0.084, 0.8083], ["O", 0.9992, 0.8523, 0.9209], ["O", 0.0357, 0.1658, 0.7041], ["O", 0.8863, 0.4748, 0.8005], ["O", 0.1147, 0.1329, 0.8124], ["O", 0.65, 0.3196, 0.9637], ["O", 0.8283, 0.674, 0.6478], ["O", 0.6014, 0.1514, 0.9081], ["Al", 0.0351, 0.782, 0.8429], ["O", 0.1672, 0.3216, 0.6492], ["Al", 0.647, 0.1717, 0.9463], ["Al", 0.3129, 0.2776, 0.889], ["Al", 0.7817, 0.7942, 0.6737], ["O", 0.2592, 0.6032, 0.8634], ["O", 0.2137, 0.8405, 0.8541], ["La", 0.3449, 0.1763, 0.7576], ["Al", 0.9707, 0.9702, 0.8219], ["Al", 0.3816, 0.9312, 0.826], ["O", 0.9639, 0.3776, 0.7039], ["Al", 0.3344, 0.9995, 0.6612], ["O", 0.0794, 0.6508, 0.9073], ["O", 0.8618, 0.1957, 0.6501], ["O", 0.9305, 0.9526, 0.7551], ["O", 0.1883, 0.3012, 0.8683]]}, "structure_after_r2scan": {"lattice_angstrom": [[9.228, 5.328, 0.0], [-9.228, 5.328, 0.0], [0.0, 0.0, 44.848]], "sites_fractional": [["Si", 0.0017, 0.4983, 0.6119], ["Si", 0.1672, 0.8255, 0.6106], ["Si", 0.9988, 0.9988, 0.6112], ["Si", 0.1698, 0.3306, 0.6118], ["Si", 0.3313, 0.6602, 0.611], ["Si", 0.3324, 0.1613, 0.6106], ["Si", 0.506, 0.4931, 0.6098], ["Si", 0.6653, 0.8268, 0.6113], ["Si", 0.4989, 0.9935, 0.612], ["Si", 0.6702, 0.3319, 0.6105], ["Si", 0.8333, 0.6657, 0.6107], ["Si", 0.8365, 0.1666, 0.6116], ["C", 0.1656, 0.6615, 0.5964], ["C", 0.333, 0.9945, 0.5969], ["C", 0.167, 0.1643, 0.5971], ["C", 0.337, 0.4956, 0.5979], ["C", 0.4994, 0.8289, 0.5977], ["C", 0.5012, 0.3258, 0.5963], ["C", 0.668, 0.6634, 0.5961], ["C", 0.8319, 0.9982, 0.5974], ["C", 0.6679, 0.163, 0.5986], ["C", 0.8359, 0.4997, 0.5972], ["C", 0.0017, 0.8321, 0.5983], ["C", 0.0027, 0.3324, 0.5977], ["Si", 0.1661, 0.6656, 0.5548], ["Si", 0.3332, 0.9988, 0.555], ["Si", 0.1666, 0.1664, 0.5551], ["Si", 0.3338, 0.4989, 0.5553], ["Si", 0.4998, 0.8326, 0.5554], ["Si", 0.5002, 0.3317, 0.5547], ["Si", 0.6667, 0.6661, 0.5546], ["Si", 0.8328, 0.0, 0.5552], ["Si", 0.6667, 0.1656, 0.5554], ["Si", 0.834, 0.5003, 0.555], ["Si", 0.0003, 0.8332, 0.5553], ["Si", 0.0006, 0.3333, 0.5553], ["C", 0.1667, 0.5, 0.541], ["C", 0.3333, 0.8333, 0.541], ["C", 0.1667, 1.0, 0.541], ["C", 0.3333, 0.3333, 0.541], ["C", 0.5, 0.6667, 0.541], ["C", 0.5, 0.1667, 0.541], ["C", 0.6667, 0.5, 0.541], ["C", 0.8333, 0.8333, 0.541], ["C", 0.6667, 1.0, 0.541], ["C", 0.8333, 0.3333, 0.541], ["C", 0.0, 0.6667, 0.541], ["C", 0.0, 0.1667, 0.541], ["Si", 0.1667, 0.5, 0.4988], ["Si", 0.3333, 0.8333, 0.4988], ["Si", 0.1667, 1.0, 0.4988], ["Si", 0.3333, 0.3333, 0.4988], ["Si", 0.5, 0.6667, 0.4988], ["Si", 0.5, 0.1667, 0.4988], ["Si", 0.6667, 0.5, 0.4988], ["Si", 0.8333, 0.8333, 0.4988], ["Si", 0.6667, 1.0, 0.4988], ["Si", 0.8333, 0.3333, 0.4988], ["Si", 0.0, 0.6667, 0.4988], ["Si", 0.0, 0.1667, 0.4988], ["C", 0.1667, 0.6667, 0.4847], ["C", 0.3333, 0.0, 0.4847], ["C", 0.1667, 0.1667, 0.4847], ["C", 0.3333, 0.5, 0.4847], ["C", 0.5, 0.8333, 0.4847], ["C", 0.5, 0.3333, 0.4847], ["C", 0.6667, 0.6667, 0.4847], ["C", 0.8333, 0.0, 0.4847], ["C", 0.6667, 0.1667, 0.4847], ["C", 0.8333, 0.5, 0.4847], ["C", 0.0, 0.8333, 0.4847], ["C", 0.0, 0.3333, 0.4847], ["Si", 0.1667, 0.6667, 0.4426], ["Si", 0.3333, 0.0, 0.4426], ["Si", 0.1667, 0.1667, 0.4426], ["Si", 0.3333, 0.5, 0.4426], ["Si", 0.5, 0.8333, 0.4426], ["Si", 0.5, 0.3333, 0.4426], ["Si", 0.6667, 0.6667, 0.4426], ["Si", 0.8333, 0.0, 0.4426], ["Si", 0.6667, 0.1667, 0.4426], ["Si", 0.8333, 0.5, 0.4426], ["Si", 0.0, 0.8333, 0.4426], ["Si", 0.0, 0.3333, 0.4426], ["C", 1.0, 0.5, 0.4287], ["C", 0.1667, 0.8333, 0.4287], ["C", 0.0, 0.0, 0.4287], ["C", 0.1667, 0.3333, 0.4287], ["C", 0.3333, 0.6667, 0.4287], ["C", 0.3333, 0.1667, 0.4287], ["C", 0.5, 0.5, 0.4287], ["C", 0.6667, 0.8333, 0.4287], ["C", 0.5, 1.0, 0.4287], ["C", 0.6667, 0.3333, 0.4287], ["C", 0.8333, 0.6667, 0.4287], ["C", 0.8333, 0.1667, 0.4287], ["Si", 1.0, 0.5, 0.3865], ["Si", 0.1667, 0.8333, 0.3865], ["Si", 0.0, 0.0, 0.3865], ["Si", 0.1667, 0.3333, 0.3865], ["Si", 0.3333, 0.6667, 0.3865], ["Si", 0.3333, 0.1667, 0.3865], ["Si", 0.5, 0.5, 0.3865], ["Si", 0.6667, 0.8333, 0.3865], ["Si", 0.5, 1.0, 0.3865], ["Si", 0.6667, 0.3333, 0.3865], ["Si", 0.8333, 0.6667, 0.3865], ["Si", 0.8333, 0.1667, 0.3865], ["C", 0.1667, 0.6667, 0.3724], ["C", 0.3333, 0.0, 0.3724], ["C", 0.1667, 0.1667, 0.3724], ["C", 0.3333, 0.5, 0.3724], ["C", 0.5, 0.8333, 0.3724], ["C", 0.5, 0.3333, 0.3724], ["C", 0.6667, 0.6667, 0.3724], ["C", 0.8333, 0.0, 0.3724], ["C", 0.6667, 0.1667, 0.3724], ["C", 0.8333, 0.5, 0.3724], ["C", 0.0, 0.8333, 0.3724], ["C", 0.0, 0.3333, 0.3724], ["H", 0.1667, 0.6667, 0.3486], ["H", 0.3333, 0.0, 0.3486], ["H", 0.1667, 0.1667, 0.3486], ["H", 0.3333, 0.5, 0.3486], ["H", 0.5, 0.8333, 0.3486], ["H", 0.5, 0.3333, 0.3486], ["H", 0.6667, 0.6667, 0.3486], ["H", 0.8333, 0.0, 0.3486], ["H", 0.6667, 0.1667, 0.3486], ["H", 0.8333, 0.5, 0.3486], ["H", 0.0, 0.8333, 0.3486], ["H", 0.0, 0.3333, 0.3486], ["Si", 0.9968, 0.509, 0.9979], ["Si", 0.1627, 0.8336, 0.0014], ["Si", 0.0009, 0.0046, 0.0015], ["Si", 0.1693, 0.3402, 0.9984], ["Si", 0.332, 0.6768, 0.9981], ["Si", 0.331, 0.1688, 0.0022], ["Si", 0.5033, 0.5043, 0.9998], ["Si", 0.6672, 0.8379, 0.0003], ["Si", 0.4992, 0.0015, 0.0013], ["Si", 0.6623, 0.3338, 0.9997], ["Si", 0.8317, 0.6715, 0.0013], ["Si", 0.8301, 0.1706, 0.9978], ["C", 0.1643, 0.6686, 0.0142], ["C", 0.3316, 0.001, 0.0142], ["C", 0.1654, 0.172, 0.0146], ["C", 0.3354, 0.5075, 0.0119], ["C", 0.5003, 0.8365, 0.0141], ["C", 0.4986, 0.336, 0.0144], ["C", 0.6655, 0.6699, 0.0143], ["C", 0.8342, 0.0067, 0.0136], ["C", 0.6658, 0.1689, 0.0139], ["C", 0.829, 0.502, 0.0136], ["C", 0.9991, 0.8367, 0.0151], ["C", 0.9994, 0.3387, 0.0108], ["Si", 0.1661, 0.6665, 0.056], ["Si", 0.333, 0.9997, 0.0565], ["Si", 0.166, 0.1678, 0.0564], ["Si", 0.3337, 0.5016, 0.0552], ["Si", 0.4999, 0.8334, 0.056], ["Si", 0.5001, 0.3341, 0.0563], ["Si", 0.666, 0.6666, 0.0563], ["Si", 0.8335, 0.0018, 0.0559], ["Si", 0.6669, 0.1668, 0.056], ["Si", 0.8324, 0.5001, 0.0558], ["Si", 0.9999, 0.8335, 0.0567], ["Si", 0.9999, 0.3341, 0.0548], ["C", 0.1667, 0.5, 0.0701], ["C", 0.3333, 0.8333, 0.0701], ["C", 0.1667, 1.0, 0.0701], ["C", 0.3333, 0.3333, 0.0701], ["C", 0.5, 0.6667, 0.0701], ["C", 0.5, 0.1667, 0.0701], ["C", 0.6667, 0.5, 0.0701], ["C", 0.8333, 0.8333, 0.0701], ["C", 0.6667, 1.0, 0.0701], ["C", 0.8333, 0.3333, 0.0701], ["C", 0.0, 0.6667, 0.0701], ["C", 0.0, 0.1667, 0.0701], ["Si", 0.1667, 0.5, 0.1123], ["Si", 0.3333, 0.8333, 0.1123], ["Si", 0.1667, 1.0, 0.1123], ["Si", 0.3333, 0.3333, 0.1123], ["Si", 0.5, 0.6667, 0.1123], ["Si", 0.5, 0.1667, 0.1123], ["Si", 0.6667, 0.5, 0.1123], ["Si", 0.8333, 0.8333, 0.1123], ["Si", 0.6667, 1.0, 0.1123], ["Si", 0.8333, 0.3333, 0.1123], ["Si", 0.0, 0.6667, 0.1123], ["Si", 0.0, 0.1667, 0.1123], ["C", 0.1667, 0.6667, 0.1263], ["C", 0.3333, 0.0, 0.1263], ["C", 0.1667, 0.1667, 0.1263], ["C", 0.3333, 0.5, 0.1263], ["C", 0.5, 0.8333, 0.1263], ["C", 0.5, 0.3333, 0.1263], ["C", 0.6667, 0.6667, 0.1263], ["C", 0.8333, 0.0, 0.1263], ["C", 0.6667, 0.1667, 0.1263], ["C", 0.8333, 0.5, 0.1263], ["C", 0.0, 0.8333, 0.1263], ["C", 0.0, 0.3333, 0.1263], ["Si", 0.1667, 0.6667, 0.1684], ["Si", 0.3333, 0.0, 0.1684], ["Si", 0.1667, 0.1667, 0.1684], ["Si", 0.3333, 0.5, 0.1684], ["Si", 0.5, 0.8333, 0.1684], ["Si", 0.5, 0.3333, 0.1684], ["Si", 0.6667, 0.6667, 0.1684], ["Si", 0.8333, 0.0, 0.1684], ["Si", 0.6667, 0.1667, 0.1684], ["Si", 0.8333, 0.5, 0.1684], ["Si", 0.0, 0.8333, 0.1684], ["Si", 0.0, 0.3333, 0.1684], ["C", 1.0, 0.5, 0.1823], ["C", 0.1667, 0.8333, 0.1823], ["C", 0.0, 0.0, 0.1823], ["C", 0.1667, 0.3333, 0.1823], ["C", 0.3333, 0.6667, 0.1823], ["C", 0.3333, 0.1667, 0.1823], ["C", 0.5, 0.5, 0.1823], ["C", 0.6667, 0.8333, 0.1823], ["C", 0.5, 1.0, 0.1823], ["C", 0.6667, 0.3333, 0.1823], ["C", 0.8333, 0.6667, 0.1823], ["C", 0.8333, 0.1667, 0.1823], ["Si", 1.0, 0.5, 0.2246], ["Si", 0.1667, 0.8333, 0.2246], ["Si", 0.0, 0.0, 0.2246], ["Si", 0.1667, 0.3333, 0.2246], ["Si", 0.3333, 0.6667, 0.2246], ["Si", 0.3333, 0.1667, 0.2246], ["Si", 0.5, 0.5, 0.2246], ["Si", 0.6667, 0.8333, 0.2246], ["Si", 0.5, 1.0, 0.2246], ["Si", 0.6667, 0.3333, 0.2246], ["Si", 0.8333, 0.6667, 0.2246], ["Si", 0.8333, 0.1667, 0.2246], ["C", 0.1667, 0.6667, 0.2386], ["C", 0.3333, 0.0, 0.2386], ["C", 0.1667, 0.1667, 0.2386], ["C", 0.3333, 0.5, 0.2386], ["C", 0.5, 0.8333, 0.2386], ["C", 0.5, 0.3333, 0.2386], ["C", 0.6667, 0.6667, 0.2386], ["C", 0.8333, 0.0, 0.2386], ["C", 0.6667, 0.1667, 0.2386], ["C", 0.8333, 0.5, 0.2386], ["C", 0.0, 0.8333, 0.2386], ["C", 0.0, 0.3333, 0.2386], ["H", 0.1667, 0.6667, 0.2625], ["H", 0.3333, 0.0, 0.2625], ["H", 0.1667, 0.1667, 0.2625], ["H", 0.3333, 0.5, 0.2625], ["H", 0.5, 0.8333, 0.2625], ["H", 0.5, 0.3333, 0.2625], ["H", 0.6667, 0.6667, 0.2625], ["H", 0.8333, 0.0, 0.2625], ["H", 0.6667, 0.1667, 0.2625], ["H", 0.8333, 0.5, 0.2625], ["H", 0.0, 0.8333, 0.2625], ["H", 0.0, 0.3333, 0.2625], ["Al", 0.7424, 0.4755, 0.7742], ["O", 0.0691, 0.5069, 0.7534], ["O", 0.3254, 0.1441, 0.6468], ["Al", 0.251, 0.5896, 0.7362], ["Al", 0.337, 0.3245, 0.9461], ["Al", 0.9014, 0.5034, 0.8925], ["La", 0.9933, 0.2264, 0.9155], ["O", 0.7543, 0.9061, 0.6986], ["O", 0.3871, 0.323, 0.8254], ["O", 0.5199, 0.113, 0.7454], ["Al", 0.5135, 0.4754, 0.804], ["O", 0.7704, 0.0885, 0.8577], ["O", 0.7008, 0.5453, 0.8124], ["O", 0.302, 0.9955, 0.9238], ["La", 0.3922, 0.4683, 0.6874], ["O", 0.1582, 0.8369, 0.9638], ["O", 0.2857, 0.7244, 0.8087], ["Al", 0.691, 0.5036, 0.6678], ["O", 0.2954, 0.6526, 0.6995], ["O", 0.4889, 0.0269, 0.8562], ["Al", 0.6844, 0.1564, 0.7618], ["Al", 0.9881, 0.3766, 0.7859], ["O", 0.6466, 0.6129, 0.6915], ["Al", 0.1923, 0.2747, 0.8297], ["O", 0.4121, 0.7262, 0.7521], ["O", 0.7702, 0.4445, 0.6972], ["Al", 0.9709, 0.6657, 0.9403], ["Al", 0.2274, 0.7088, 0.884], ["O", 0.3743, 0.8353, 0.9047], ["O", 0.6834, 0.8423, 0.9647], ["Al", 0.7121, 0.031, 0.8227], ["O", 0.7819, 0.1753, 0.7958], ["O", 0.8723, 0.9872, 0.9128], ["Al", 0.7813, 0.4593, 0.8312], ["O", 0.2387, 0.4163, 0.7305], ["Al", 0.6934, 0.1839, 0.8729], ["O", 0.9096, 0.5831, 0.8564], ["O", 0.5449, 0.3956, 0.7721], ["O", 0.2981, 0.9569, 0.6987], ["O", 0.8635, 0.3279, 0.8888], ["O", 0.8735, 0.6241, 0.7527], ["Al", 0.446, 0.7509, 0.7892], ["Al", 0.8181, 0.3163, 0.6738], ["O", 0.6469, 0.2974, 0.8473], ["O", 0.3167, 0.1681, 0.9658], ["O", 0.3066, 0.6411, 0.6465], ["O", 0.6671, 0.1719, 0.6945], ["Al", 0.2667, 0.5702, 0.8275], ["O", 0.9853, 0.0079, 0.6475], ["O", 0.7575, 0.3443, 0.7486], ["O", 0.9441, 0.8641, 0.8576], ["O", 0.8066, 0.9471, 0.8072], ["O", 0.8376, 0.6914, 0.9644], ["Al", 0.0069, 0.1648, 0.6643], ["Al", 0.9282, 0.5091, 0.7245], ["O", 0.1349, 0.3991, 0.8126], ["Al", 0.6301, 0.534, 0.9273], ["O", 0.3637, 0.1506, 0.8733], ["O", 0.7928, 0.5261, 0.9183], ["O", 0.461, 0.2957, 0.7123], ["Al", 0.6148, 0.2771, 0.7163], ["Al", 0.1163, 0.8405, 0.7092], ["La", 0.5451, 0.9216, 0.7042], ["O", 0.5382, 0.9148, 0.8087], ["O", 0.0615, 0.6584, 0.702], ["Al", 0.1675, 0.6415, 0.67], ["O", 0.438, 0.5944, 0.8078], ["Al", 0.4493, 0.1865, 0.8381], ["O", 0.7124, 0.0184, 0.7486], ["Al", 0.8569, 0.0488, 0.7724], ["Al", 0.1579, 0.0054, 0.9404], ["O", 0.5079, 0.4873, 0.9624], ["Al", 0.8281, 0.8528, 0.945], ["Al", 0.0501, 0.3044, 0.7263], ["O", 0.9894, 0.5351, 0.9626], ["O", 0.7139, 0.7153, 0.9132], ["Al", 0.3355, 0.8588, 0.9432], ["O", 0.6954, 0.3507, 0.6472], ["O", 0.4813, 0.9875, 0.6486], ["O", 0.4503, 0.3965, 0.9119], ["O", 0.1419, 0.8914, 0.7476], ["O", 0.4979, 0.0045, 0.9637], ["O", 0.9871, 0.2329, 0.7623], ["O", 0.5252, 0.4734, 0.6454], ["Al", 0.9166, 0.9665, 0.7164], ["O", 0.6664, 0.8146, 0.647], ["O", 0.1893, 0.3433, 0.9616], ["Al", 0.8736, 0.8441, 0.8937], ["O", 0.0044, 0.5017, 0.6491], ["O", 0.0032, 0.9954, 0.9644], ["O", 0.1946, 0.1765, 0.9203], ["O", 0.1825, 0.8184, 0.6479], ["O", 0.9639, 0.8538, 0.6977], ["O", 0.8094, 0.1724, 0.9603], ["Al", 0.9773, 0.8044, 0.766], ["Al", 0.4119, 0.0222, 0.8927], ["O", 0.9947, 0.8123, 0.8061], ["O", 0.3295, 0.7105, 0.9629], ["O", 0.3733, 0.0606, 0.8083], ["O", 0.9967, 0.8393, 0.9209], ["O", 0.0255, 0.1517, 0.7039], ["O", 0.8752, 0.4497, 0.8001], ["O", 0.0976, 0.1121, 0.8122], ["O", 0.6477, 0.3135, 0.9635], ["O", 0.8228, 0.6661, 0.6479], ["O", 0.5973, 0.1372, 0.908], ["Al", 0.0267, 0.7619, 0.8427], ["O", 0.1632, 0.3165, 0.6492], ["Al", 0.6445, 0.1648, 0.9463], ["Al", 0.3069, 0.2608, 0.889], ["Al", 0.773, 0.7821, 0.6738], ["O", 0.2516, 0.5851, 0.8646], ["O", 0.2047, 0.8201, 0.8542], ["La", 0.3358, 0.1475, 0.7556], ["Al", 0.9578, 0.9475, 0.822], ["Al", 0.3715, 0.9085, 0.8263], ["O", 0.9574, 0.3666, 0.7036], ["Al", 0.3277, 0.995, 0.6614], ["O", 0.07, 0.6345, 0.9072], ["O", 0.8589, 0.1894, 0.6497], ["O", 0.9219, 0.9379, 0.7555], ["O", 0.1807, 0.2819, 0.8682]]}, "definitions": "The barrier for holes is the channel's valence edge less the insulator's, and that for electrons is the insulator's conduction edge less the channel's. By our own rule, the glass's valence edge passes over one filled level for every 20 anions, which in oxides usually puts it 0.2 to 0.7 eV under the highest, and with nitrogen can put it further. Its conduction edge passes over up to as many empty levels that are spread over fewer than ten atoms.", "run_times": ["r²SCAN and HSE06 on the channel's crystal (8 atoms): 8 s on 16 vCPUs (Intel Xeon).", "melt, quench and vibrations of the glass with PET-MAD, 6 runs (120 atoms): 2,777 to 2,895 s each on 4 vCPUs (AMD EPYC).", "r²SCAN relaxation of the glass in the DFT code, 6 runs (120 atoms): 106 to 367 s each on 16 vCPUs (AMD EPYC, Intel Xeon).", "levels of the glass in the DFT code, once with HSE06 and twice with dielectric-dependent PBE0, 6 runs (120 atoms): 172 to 497 s each on 16 vCPUs (AMD EPYC, Intel Xeon).", "melt and quench of the insulator on the channel with PET-MAD, 10 runs (290 atoms): 788 to 1,749 s each on 16 vCPUs (AMD EPYC, Intel Xeon).", "r²SCAN relaxation of the stack in the DFT code, 10 runs (386 atoms): 160 to 285 s each on 16 vCPUs (AMD EPYC, Intel Xeon)."]}